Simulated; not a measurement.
{"formula": "MnCoAl2", "space_group": "P4/mmm", "property": "relaxed structure and formation energy", "method": {"name": "r²SCAN", "program": "dft", "known_error": "On magnetic metals in our tests, it missed measured formation enthalpies by 0.08 eV per atom and volumes by 2% on average. Its competing phases and elements may have used one too. Put on one zero, their energies agreed within 0.13 meV per atom in nine of ten, but about one magnetic run in fifty ended in another state."}, "notes": ["A learned potential took the relaxation's first steps, and DFT finished it. No distortion of lower symmetry was looked for, except any that an order of spins or orbitals brings, so the crystal may be unstable against one.", "The hull is built from a list of measured and predicted phases of these elements, in the same method. Most of those were relaxed by a learned potential and then loosely by DFT, which in a few left the potential's cell as it was.", "In our tests the cohesive energies of 22 transition metals missed by 0.4 eV per atom on average, and a compound carries its elements' errors in proportion.", "The states at the Fermi level are averaged over about 0.1 eV.", "The formation energy is relative to antiferromagnetic δ-Mn (lower in r²SCAN than its usual form), ferromagnetic fcc Co (lower in r²SCAN than its usual form) and fcc Al.", "r²SCAN puts the magnetic metals Cr, Fe and Co too low in energy beside many of their compounds, so one that has been made can seem unstable, most of all where that element is among its competing phases. In our tests, the formation energies of CoSb, Co₂P, Zr₂Co, HfCo₂, FeGe, FeSi and Cr₃Si lay about 0.1 to 0.2 eV per atom above measured ones, but those of Pt's alloys with Cr or Fe (CrPt₃, FePt, FePt₃ and Fe₃Pt) lay about as far below.", "r²SCAN can give a metal moments that are too large, or that the real one lacks, and can choose the wrong order."], "values": {"formation_energy_eV_per_atom": -0.373, "energy_above_hull_meV_per_atom": 58, "cohesive_energy_eV_per_atom": 4.16, "band_gap_eV": 0.0, "states_at_fermi_level_per_eV_per_atom": 0.34, "unenhanced_sommerfeld_coefficient_mJ_per_K2_per_mol_of_atoms": 0.8, "density_g_per_cm3": 5.58, "volume_Å3_per_atom": 12.5, "magnetic_order": "ferrimagnetic", "kind_of_order_is_decided_in_this_method": true, "net_moment_μB_per_formula_unit": 2.01, "dimensions_of_bonding": 3, "is_polar": false, "nearest_neighbours_Å": {"Co–Al": 2.54, "Mn–Al": 2.54}, "neighbours": {"Mn": "8 Al at 2.54 Å and 4 Co at 2.84 Å", "Co": "8 Al at 2.54 Å and 4 Mn at 2.84 Å", "Al": "4 Mn at 2.54 Å, 4 Co at 2.54 Å and 4 Al at 2.84 Å"}, "shortest_distances_of_other_pairs_Å": {"Mn–Mn": 3.09, "Co–Co": 3.09}, "lowest_mixture_of_other_formulas": [{"formula": "CoAl", "space_group": "Pm-3m", "share_of_atoms": 0.5, "formation_energy_eV_per_atom": -0.537, "structure_is_from": "the Materials Project"}, {"formula": "MnAl", "space_group": "P4/mmm", "share_of_atoms": 0.5, "formation_energy_eV_per_atom": -0.324, "structure_is_from": "the Materials Project"}], "energy_above_that_mixture_meV_per_atom": 58}, "structure": {"cell": {"a": 4.021, "c": 3.092}, "sites": [["Mn", "1a", 0, 0, 0], ["Co", "1c", 0.5, 0.5, 0], ["Al", "2e", 0, 0.5, 0.5]], "relaxed_in": "r²SCAN", "before_relaxation": {"source": "a calculated one from the Alexandria database", "space_group": "P4/mmm", "cell": {"a": 4.108, "c": 2.887}, "sites": [["Mn", "1a", 0, 0, 0], ["Co", "1c", 0.5, 0.5, 0], ["Al", "2e", 0, 0.5, 0.5]]}}, "notes_on_the_results": {"notes": ["Another structure of this formula, one from the Materials Project in space group P4/mmm too but with its atoms arranged differently, lies 37 meV per atom below the crystal. That structure has a formation energy of −0.410 eV per atom and 12.3 Å³ per atom, and is listed with 4 atoms in its primitive cell. On its own mesh of k-points, that structure's gap is zero in r²SCAN."]}, "run_times": {"relaxation_and_ground_state": ["The learned potential PET-OMat, first guess at the structure, which DFT may not use (4 atoms): 15 s on 4 vCPUs (AMD EPYC).", "r²SCAN single point, 2 runs (spin-polarised): 24 s (4 atoms, 180 k-points) and 2.8 min (8 atoms, 490 k-points, light settings) on 4 vCPUs (AMD EPYC).", "r²SCAN relaxation, 2 runs (4 atoms, spin-polarised): 10 s (768 k-points, 4 steps) and 14 s (784 k-points, 7 steps) on 4 vCPUs (AMD EPYC).", "r²SCAN relaxation, 4 runs (spin-polarised): from 11 s (8 atoms, 432 k-points, 6 steps) to 15 s (8 atoms, 384 k-points, 7 steps) on 16 vCPUs, summing to 52 s.", "r²SCAN single point, 12 runs: from 6 s (4 atoms, 882 k-points, light settings) to 25 s (8 atoms, 864 k-points, spin-polarised) on 4 vCPUs (AMD EPYC), summing to 2.4 min.", "r²SCAN single point, 3 runs (16 atoms, 256 k-points, spin-polarised, light settings): 6 to 15 s each on 16 vCPUs (AMD EPYC), summing to 31 s.", "r²SCAN single point with band energies (4 atoms, 4,032 k-points, bands at 373 k-points, spin-polarised): 13 s on 16 vCPUs (AMD EPYC).", "Together these used 51 vCPU-minutes."]}}